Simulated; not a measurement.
{"material": "amorphous La₀.₈Dy₀.₂O₁.₅ on GaN", "family": "amorphous insulators on GaN and silicon carbide", "design": {"channel": "GaN", "host": "La", "guest": "Dy", "share": 0.2, "nitrogen": 0}, "what": "one cell of amorphous La₀.₈Dy₀.₂O₁.₅", "formula": "Dy7La29O54", "method": "Quenched from the melt with the learned potential PET-MAD, which also gave the vibrations, and relaxed with its cell in r²SCAN (our DFT code). The gap with vibrations is from one snapshot, so its difference from the gap at rest is noisy. A gap is at Γ. It passes over one filled level for every 20 anions, and up to as many empty ones that are spread over fewer than ten atoms. The optical permittivity is from r²SCAN in VASP.", "check_against_measurements": {"summary": "Barriers for holes were compared with 18 photoemission values from three groups, mostly of simple oxides on GaN. A change of insulator within one group's values was 0.63 eV off, against 1.03 eV for predicting no change, but among the metal oxides alone it was hardly better than predicting no change. Barriers for electrons failed the same check (1.6 eV off, no better than no change), and oxynitrides, the interface's own dipole and the other properties are unchecked.", "properties": {"barrier for holes": {"bar": "missed, with an error in a change of 0.63 eV, where 0.5 was allowed and predicting no change gives 1.03", "least_change_taken_as_resolved": "0.65 eV"}}, "failed": {"barrier for electrons": "an error in a change of 1.63 eV, against a bar of 0.50 and 1.60 for predicting no change"}}, "known_limit": "Against 12 measured cases on GaN and SiC, ten of this method's conduction edges were within about 0.8 eV, as often high as low. MgO's was about 3 eV too low, and that of an oxide of Al and Ti 1.5 eV too high. So a change in the barrier for electrons between insulators was no better than predicting none. Where our DFT code holds a lanthanide's 4f shell in the core, it uses pslibrary's PAW files with an added f projector. That projector was set by agreement with VASP, so a repeat in VASP isn't wholly independent.", "caveats": ["The learned potential treated Dy as Y. DFT has Dy with its 4f shell in the core, so the edges leave out any 4f levels.", "By our own rule, a cell is partly crystallised if its cations' strongest Bragg peak is over half a perfect crystal's. Glassy ones have 0.15 to 0.4 of it, and some lie between.", "The hybrid's gaps of these glasses can miss those of real films by about 2 eV either way. Silica's is 9.9 eV against a measured 8.9 (Afanas'ev and Stesmans, 2000), and MgO's barriers on GaN are 2.3 eV for holes and 0.1 for electrons, against a measured 1.2 and 2.8 (Supardan and colleagues, 2019)."], "quench_ps": 13.8, "partly_crystallised": false, "density_g_cm3": 6.524, "optical_permittivity_zz": 4.218, "gap_ev": {"r2scan": 3.574, "hse06": 4.552, "dielectric_dependent_pbe0": 5.187, "dielectric_dependent_pbe0_with_vibrations": 5.015}, "cations": {"Dy": {"anions_around": 6.0, "median_bond_angstrom": 2.271}, "La": {"anions_around": 6.69, "median_bond_angstrom": 2.477}}, "largest_force_left_ev_angstrom": 0.028, "structure_from_learned_potential": {"lattice_angstrom": [[11.558, 0.0, 0.0], [0.0, 11.558, 0.0], [0.0, 0.0, 11.558]], "sites_fractional": [["La", 0.2103, 0.6272, 0.2579], ["La", 0.9636, 0.4705, 0.4302], ["La", 0.9315, 0.8525, 0.7757], ["O", 0.7133, 0.7481, 0.1397], ["O", 0.2729, 0.4962, 0.6986], ["O", 0.5481, 0.165, 0.6526], ["O", 0.455, 0.1866, 0.2373], ["O", 0.1272, 0.485, 0.9458], ["Dy", 0.6462, 0.9815, 0.7128], ["O", 0.8645, 0.9049, 0.9706], ["La", 0.8878, 0.6297, 0.1301], ["O", 0.4062, 0.5651, 0.3165], ["O", 0.3418, 0.6885, 0.5752], ["O", 0.0257, 0.4889, 0.6463], ["La", 0.1566, 0.3319, 0.6658], ["O", 0.5662, 0.7614, 0.3542], ["O", 0.3326, 0.5719, 0.0743], ["O", 0.9623, 0.0154, 0.4963], ["O", 0.4668, 0.3344, 0.9949], ["La", 0.1674, 0.1277, 0.8887], ["O", 0.7728, 0.3625, 0.803], ["O", 0.5176, 0.8682, 0.6283], ["La", 0.6572, 0.4604, 0.9522], ["La", 0.3583, 0.1002, 0.5838], ["La", 0.694, 0.8897, 0.2699], ["O", 0.7753, 0.196, 0.4887], ["O", 0.4538, 0.0151, 0.4111], ["La", 0.664, 0.3866, 0.6357], ["O", 0.3662, 0.0775, 0.015], ["Dy", 0.7075, 0.7946, 0.9495], ["O", 0.9507, 0.301, 0.2694], ["La", 0.9352, 0.1585, 0.6233], ["O", 0.8135, 0.5327, 0.2908], ["Dy", 0.149, 0.6353, 0.6411], ["O", 0.23, 0.3638, 0.2365], ["O", 0.6027, 0.5074, 0.1446], ["Dy", 0.4157, 0.9048, 0.9307], ["O", 0.7342, 0.8208, 0.7599], ["O", 0.5894, 0.369, 0.3534], ["La", 0.6391, 0.5696, 0.3859], ["O", 0.0112, 0.2695, 0.8087], ["La", 0.4906, 0.6847, 0.7182], ["O", 0.7036, 0.1108, 0.2566], ["O", 0.0157, 0.1499, 0.034], ["O", 0.3193, 0.8285, 0.0758], ["La", 0.9473, 0.4974, 0.8363], ["La", 0.7604, 0.3549, 0.2092], ["O", 0.3511, 0.0258, 0.7823], ["O", 0.0415, 0.5312, 0.2275], ["O", 0.312, 0.7702, 0.8144], ["La", 0.1011, 0.8928, 0.4296], ["La", 0.8519, 0.1945, 0.9132], ["O", 0.7965, 0.6254, 0.9313], ["La", 0.5817, 0.1768, 0.4084], ["O", 0.0736, 0.813, 0.6169], ["La", 0.4867, 0.6995, 0.1421], ["O", 0.5274, 0.7397, 0.9369], ["La", 0.57, 0.1182, 0.0931], ["O", 0.8258, 0.0571, 0.7544], ["O", 0.274, 0.8193, 0.3239], ["O", 0.151, 0.0637, 0.2998], ["O", 0.1449, 0.103, 0.6856], ["La", 0.3378, 0.9899, 0.2175], ["Dy", 0.4168, 0.8281, 0.4641], ["La", 0.468, 0.1894, 0.8478], ["O", 0.5423, 0.5406, 0.5644], ["La", 0.8974, 0.1176, 0.3382], ["O", 0.0453, 0.2851, 0.4905], ["La", 0.359, 0.496, 0.4993], ["Dy", 0.2142, 0.9032, 0.7175], ["O", 0.5368, 0.9241, 0.1437], ["O", 0.1551, 0.5741, 0.4523], ["La", 0.1844, 0.7032, 0.9645], ["O", 0.0437, 0.6799, 0.8121], ["O", 0.1087, 0.9274, 0.8842], ["O", 0.9013, 0.9263, 0.2605], ["O", 0.2645, 0.9363, 0.5375], ["O", 0.3006, 0.281, 0.5029], ["La", 0.0665, 0.3677, 0.1081], ["O", 0.5316, 0.4835, 0.7996], ["O", 0.8789, 0.4295, 0.0498], ["O", 0.5847, 0.0098, 0.8898], ["La", 0.4318, 0.3907, 0.1945], ["La", 0.009, 0.9431, 0.0906], ["Dy", 0.176, 0.2411, 0.3632], ["O", 0.7816, 0.4867, 0.5254], ["O", 0.7029, 0.2592, 0.0338], ["O", 0.293, 0.2748, 0.8169], ["O", 0.0642, 0.7484, 0.1176], ["La", 0.3377, 0.4612, 0.8929]]}, "structure_after_r2scan": {"lattice_angstrom": [[11.268, 0.034, 0.042], [0.034, 11.485, -0.272], [0.042, -0.272, 11.866]], "sites_fractional": [["La", 0.2057, 0.6257, 0.2591], ["La", 0.963, 0.4568, 0.4186], ["La", 0.9398, 0.8513, 0.7765], ["O", 0.7202, 0.7663, 0.1386], ["O", 0.2655, 0.4934, 0.6916], ["O", 0.5567, 0.1546, 0.67], ["O", 0.4094, 0.1901, 0.2558], ["O", 0.1287, 0.4798, 0.9495], ["Dy", 0.648, 0.9748, 0.7178], ["O", 0.8652, 0.9414, 0.9686], ["La", 0.8776, 0.6261, 0.1295], ["O", 0.4047, 0.5741, 0.325], ["O", 0.3254, 0.7021, 0.591], ["O", 0.0162, 0.4655, 0.6448], ["La", 0.162, 0.3191, 0.6536], ["O", 0.5726, 0.7635, 0.3479], ["O", 0.3304, 0.5749, 0.0825], ["O", 0.9464, 0.0201, 0.5033], ["O", 0.4574, 0.3476, 0.9944], ["La", 0.1754, 0.1182, 0.8733], ["O", 0.7722, 0.3559, 0.7939], ["O", 0.5169, 0.8655, 0.6264], ["La", 0.6596, 0.4611, 0.9465], ["La", 0.3645, 0.0965, 0.6034], ["La", 0.6872, 0.908, 0.2749], ["O", 0.7681, 0.2257, 0.502], ["O", 0.4729, 0.0034, 0.4045], ["La", 0.6749, 0.3908, 0.6303], ["O", 0.3653, 0.0869, 0.0075], ["Dy", 0.7144, 0.8078, 0.9544], ["O", 0.9371, 0.3023, 0.2582], ["La", 0.9245, 0.1702, 0.6315], ["O", 0.8082, 0.5261, 0.2886], ["Dy", 0.1292, 0.6217, 0.6374], ["O", 0.2253, 0.3777, 0.2478], ["O", 0.6041, 0.5183, 0.1361], ["Dy", 0.4163, 0.9054, 0.9392], ["O", 0.7273, 0.8096, 0.7657], ["O", 0.5815, 0.3735, 0.3349], ["La", 0.6409, 0.5732, 0.3893], ["O", 0.0117, 0.2592, 0.8113], ["La", 0.5091, 0.6861, 0.7248], ["O", 0.6909, 0.1327, 0.2626], ["O", 0.0278, 0.1489, 0.0313], ["O", 0.3067, 0.8377, 0.0773], ["La", 0.9521, 0.482, 0.8397], ["La", 0.7495, 0.3501, 0.1978], ["O", 0.3547, 0.01, 0.7834], ["O", 0.0359, 0.5327, 0.2218], ["O", 0.3311, 0.754, 0.8291], ["La", 0.0976, 0.9012, 0.4456], ["La", 0.8535, 0.1706, 0.9208], ["O", 0.7993, 0.6269, 0.9364], ["La", 0.5615, 0.191, 0.4109], ["O", 0.0724, 0.8104, 0.6201], ["La", 0.4958, 0.7016, 0.1398], ["O", 0.5357, 0.7414, 0.9486], ["La", 0.5472, 0.1262, 0.1051], ["O", 0.8325, 0.0479, 0.7485], ["O", 0.2694, 0.8167, 0.3307], ["O", 0.1464, 0.0601, 0.3007], ["O", 0.1534, 0.1111, 0.6719], ["La", 0.3309, 0.9757, 0.2288], ["Dy", 0.4207, 0.8211, 0.4646], ["La", 0.4863, 0.1906, 0.8573], ["O", 0.5395, 0.5476, 0.5649], ["La", 0.904, 0.1334, 0.3518], ["O", 0.0615, 0.2699, 0.4685], ["La", 0.3542, 0.5027, 0.5011], ["Dy", 0.2441, 0.8647, 0.7084], ["O", 0.5325, 0.9322, 0.1384], ["O", 0.1444, 0.5702, 0.4515], ["La", 0.1808, 0.7038, 0.9649], ["O", 0.0444, 0.67, 0.8067], ["O", 0.1219, 0.9148, 0.8666], ["O", 0.8956, 0.9468, 0.2614], ["O", 0.2724, 0.9354, 0.5382], ["O", 0.3323, 0.2782, 0.502], ["La", 0.0665, 0.361, 0.108], ["O", 0.5345, 0.4894, 0.798], ["O", 0.8753, 0.4159, 0.0411], ["O", 0.5909, 0.0023, 0.8942], ["La", 0.4247, 0.4056, 0.189], ["La", 0.0104, 0.9515, 0.1008], ["Dy", 0.2184, 0.2339, 0.3548], ["O", 0.7846, 0.5001, 0.5215], ["O", 0.6847, 0.2459, 0.0174], ["O", 0.3087, 0.2696, 0.8013], ["O", 0.0477, 0.7514, 0.1071], ["La", 0.3358, 0.4624, 0.8833]]}, "run_times": ["r²SCAN and HSE06 on the channel's crystal in our DFT code (4 atoms): 11 s on 16 vCPUs (Intel Xeon).", "melt, quench and vibrations of the glass with PET-MAD, 6 runs (90 atoms): 1,246 to 1,771 s each on 4 vCPUs (AMD EPYC).", "r²SCAN relaxation of the glass in our DFT code, 6 runs (90 atoms): 284 to 1,079 s each on 16 vCPUs (Intel Xeon).", "levels of the glass in our DFT code, once with HSE06 and twice with dielectric-dependent PBE0, 6 runs (90 atoms): 351 to 621 s each on 16 vCPUs (Intel Xeon).", "melt and quench of the insulator on the channel with PET-MAD, 10 runs (277 atoms): 611 to 4,599 s each on 16 vCPUs (AMD EPYC, Intel Xeon).", "r²SCAN relaxation of the stack in our DFT code, 10 runs (367 atoms): 597 to 1,580 s each on 16 vCPUs (Intel Xeon)."]}